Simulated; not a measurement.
{"formula": "MgHg2CdTe4", "space_group": "I-42m", "property": "vacancy", "of": {"defect": "Te vacancy", "charge": 0}, "method": {"name": "r²SCAN+rVV10 supercell, relaxed in a fixed cell", "program": "dft", "known_error": "In 25 pure metals the vacancy's energy was 0.3 eV from the measured one on average and up to 1.1 eV off, and five vacancies other than O's in compounds with a gap were 0.2 to 1.1 eV too low; no alloy or metallic compound was checked, and of magnetic compounds only two oxides, whose O vacancies were 0.3 and 0.9 eV too high."}, "notes": ["It is in a supercell of 64 atoms that repeats every 13.0 Å.", "In the compound the chemical potential of Te is at most its element's, and wherever it is lower, the vacancy costs less by as much.", "Only the neutral defect was calculated, though in a crystal with a gap a charged one may cost less.", "The values leave out spin–orbit coupling.", "The remaining notes are on the crystal's structure and ground state.", "The ground state's two gaps alone don't show whether spin–orbit coupling has inverted the bands.", "Without spin–orbit coupling, a narrow gap in r²SCAN+rVV10 of a compound of Sb, Te, Hg or Tl can be too wide as well as too narrow.", "With spin–orbit coupling a gap in r²SCAN+rVV10 is usually too narrow, unless the bands are inverted, so it needn't be nearer the real one than the gap without."], "caution": "Some of these results are doubtful; see the notes after them.", "values": {"formation_energy_with_its_atom_put_in_its_element_eV": 1.95, "element_as": "trigonal Te (space group P3_121)", "change_of_net_moment_muB": 0.0}, "structure": {"cell": {"a": 6.513, "c": 12.954}, "sites": [["Mg", "2a", 0, 0, 0], ["Hg", "4d", 0, 0.5, 0.25], ["Cd", "2b", 0, 0, 0.5], ["Te", "8i", 0.2475, 0.2475, 0.1231]], "relaxed_in": "r²SCAN+rVV10", "starting_structure": "a calculated one from the Alexandria database"}, "ground_state": {"method": "r²SCAN+rVV10", "program": "dft", "energy_above_hull_meV_per_atom": 11, "magnetic_order": "none"}, "notes_on_the_results": {"notes": ["With no atom moved, it would take 3.22 eV in a run without spin, and perhaps far less with spin. In the unrelaxed cell, electrons or holes crowd the bands, for which our own rough estimate has taken 0.32 eV off. Without such corrections, relaxing gains 1.59 eV.", "Relaxing moves the nearest atoms: 1 Mg by 0.10 Å inwards; 1 Cd by 0.55 Å outwards; 2 Hg by between 1.66 Å inwards and 0.65 Å outwards. The only distance that shortens by 0.4 Å or more, to under 3.6 Å, is Hg–Mg, from 4.59 to 2.85 Å.", "The crystal's gap in r²SCAN+rVV10 is 0.72 eV, and the vacancy leaves no level deep in it, and no free electrons or holes. Its filled levels lie in the valence band or near it, so any electrons that it frees lie that low, which doesn't rule out a deep donor.", "A learned potential (PET-OMat) gave DFT its first guess. It also pushed the atoms around this vacancy to look for other minima, and the lowest that it reached in that way led DFT to the form that counts. Such a search can miss a still lower one. Also relaxed: the same site from its first guess, 0.28 eV higher (its largest move is Hg's 0.99 Å and its shortest new contact is Hg–Hg at 2.77 Å)."]}, "run_times": {"this_property": ["The learned potential PET-OMat, relaxations of a supercell with a vacancy (63 atoms, 1 defect position): 44 s on 16 vCPUs (AMD EPYC).", "r²SCAN+rVV10 relaxation in a fixed cell, 4 runs (9 k-points): from 1.8 min (63 atoms, 6 steps) to 3.3 min (63 atoms, 13 steps) on 16 vCPUs (AMD EPYC), summing to 10 min.", "r²SCAN+rVV10 single point, 8 runs (63 atoms): from 47 s (9 k-points) to 2.0 min (9 k-points, spin-polarised) on 16 vCPUs (AMD EPYC), summing to 13 min.", "r²SCAN+rVV10 single point (8 atoms, 72 k-points): 6 s on 4 vCPUs (Intel Xeon 6975P-C).", "Together these used 6.3 vCPU-hours.", "Its runs, timed or not, include those on the perfect crystal, but not any shared ones behind its element's energy."]}}